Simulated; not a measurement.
{"material": "amorphous Hf₀.₇Y₀.₃O₁.₁₃N₀.₄₈ on monolayer WSe₂", "family": "amorphous insulators on monolayer channels", "design": {"channel": "WSe2", "host": "Hf", "guest": "Y", "share": 0.3, "nitrogen": 0.3}, "what": "one periodic stack of amorphous Hf₀.₇Y₀.₃O₁.₁₃N₀.₄₈ and monolayer WSe₂, with two interfaces", "formula": "Hf33W12Y14H8N24O55Se24", "method": "A stack is periodic, with one perfect trigonal prismatic sheet of 12 formula units between the two faces of a film of the insulator. The film was melted and quenched alone by the learned potential PET-MAD, with every mass set to 25 u, and four hydrogens on each face, which extra anions balance (two H₂O in an oxide). Restraints kept it within 21 Å, the anions apart, and each hydrogen on an anion near its face. That potential, with D3's dispersion, laid the sheet on the film and set the stack's height. Then r²SCAN+rVV10 relaxed its atoms for up to about eight steps at Γ, and r²SCAN at one other k-point lined up the sheet and the film's middle by the potentials at their atoms. The insulator's edges are medians over 6 cells of the glass alone, which PET-MAD quenched and r²SCAN relaxed. They are from PBE0 with 1/ε∞ of exact exchange, in one snapshot of PET-MAD's zero-point and 300 K vibrations. The sheet is cut from the 2H crystal, as r²SCAN+rVV10 relaxes that. Its edges are the free sheet's in HSE06, each moved as spin–orbit coupling moves r²SCAN's. The code is our DFT code, but for the crystal, the spin–orbit shifts and the glass's ε∞, which are VASP's.", "check_against_measurements": {"summary": "This method failed its check, against 20 barriers for holes by photoemission on MoS₂ and WS₂ of one or more layers. A change of insulator was 1.31 eV off (root mean square), where 0.5 was allowed and predicting no change gives 1.28. The values were 1.0 eV off, and the worst, one each of TiO₂ and ZnO, 2.5 eV. Three changes of channel on silica were 0.95 eV off, against 0.57. Six conduction edges by internal photoemission were from 0.4 eV too low to 1.4 eV too high. These figures are from before hydrogen was tethered to the anions in the melt. The channel's gap, which the barrier for electrons subtracts, is unchecked, as are the density, the permittivity and the bonds.", "properties": {}}, "caveats": ["The barriers rest on the dipoles of the film's faces, which the potential and the assumed amount of hydrogen set, and the standard errors leave that out. The potential feels no long-range field, and nothing keeps a film unpolarised. So a stack's barriers are for the film's middle, between faces whose own can differ by 2 eV. An insulator that is grown on a sheet may meet it quite differently, and its screening of the sheet's gap isn't included.", "A stack has a gap if r²SCAN gives it over 0.3 eV at its one k-point. The others are averaged in, and the mean is unsound if they are the majority.", "By our own rule, a cell is partly crystallised if its cations' strongest Bragg peak is over half a perfect crystal's. Glassy ones have 0.15 to 0.4 of it, and some lie between.", "The hybrid's gaps of these glasses can miss those of real films by about 2 eV either way. Silica's is 9.9 eV against a measured 8.9 (Afanas'ev and Stesmans, 2000).", "The quick quench leaves defects in some films, such as molecules of water, or silicon with under four anions."], "this_stack": {"electron_barrier_ev": 0.872, "hole_barrier_ev": 1.576, "r2scan_gap_at_one_k_point_ev": 2.262}, "mean_of_all_stacks": {"electron_barrier_ev": 1.476, "hole_barrier_ev": 0.987, "percent_with_a_gap": 100.0}, "partly_crystallised": false, "strongest_bragg_peak_of_the_cations": 0.234, "closest_pair_across_without_hydrogen": {"atoms": "Se–O", "angstrom": 2.99}, "hydrogens_on_no_anion": 0, "oxygens_with_two_or_more_hydrogens": 0, "quench_ps": 13.8, "structure_from_learned_potential": {"lattice_angstrom": [[11.424, 0.0, 0.0], [-5.712, 9.894, 0.0], [0.0, 0.0, 26.385]], "sites_fractional": [["W", 0.1653, 0.6648, 0.0632], ["Se", 0.8309, 0.3315, 0.0006], ["Se", 0.833, 0.3319, 0.1262], ["W", 0.3332, 0.999, 0.0632], ["Se", 0.998, 0.6634, 0.0005], ["Se", 0.9992, 0.6656, 0.1263], ["W", 0.1662, 0.1659, 0.0623], ["Se", 0.8327, 0.8311, 0.9992], ["Se", 0.8324, 0.8321, 0.1258], ["W", 0.3331, 0.499, 0.0627], ["Se", 0.9989, 0.1653, 0.9994], ["Se", 0.9977, 0.1646, 0.1244], ["W", 0.4996, 0.832, 0.0631], ["Se", 0.1663, 0.4989, 0.0], ["Se", 0.1657, 0.4978, 0.1259], ["W", 0.5001, 0.333, 0.0632], ["Se", 0.1662, 0.9984, 0.0001], ["Se", 0.1656, 0.9992, 0.1255], ["W", 0.6661, 0.6654, 0.063], ["Se", 0.3335, 0.3322, 0.9996], ["Se", 0.3328, 0.3324, 0.1252], ["W", 0.831, 0.9971, 0.0623], ["Se", 0.4999, 0.6657, 0.9998], ["Se", 0.4991, 0.665, 0.126], ["W", 0.6655, 0.1647, 0.0636], ["Se", 0.3323, 0.8314, 0.0004], ["Se", 0.3325, 0.8319, 0.1261], ["W", 0.8318, 0.4984, 0.0637], ["Se", 0.5002, 0.1664, 0.0008], ["Se", 0.4989, 0.1656, 0.1263], ["W", 0.9983, 0.8311, 0.0628], ["Se", 0.6663, 0.4987, 0.0001], ["Se", 0.6653, 0.4989, 0.1268], ["W", 0.9989, 0.3324, 0.0627], ["Se", 0.665, 0.9988, 0.9997], ["Se", 0.666, 0.998, 0.1261], ["O", 0.7856, 0.2217, 0.6799], ["Y", 0.5545, 0.7824, 0.6671], ["N", 0.3306, 0.7625, 0.4404], ["N", 0.5526, 0.601, 0.3372], ["O", 0.0117, 0.6261, 0.7875], ["N", 0.5785, 0.1776, 0.6007], ["Hf", 0.2503, 0.2258, 0.8003], ["O", 0.223, 0.2851, 0.7309], ["O", 0.784, 0.7632, 0.4886], ["Y", 0.8632, 0.9648, 0.4462], ["O", 0.9826, 0.4242, 0.8916], ["O", 0.6005, 0.8727, 0.311], ["Y", 0.9709, 0.2697, 0.6355], ["Y", 0.2533, 0.1821, 0.6611], ["O", 0.0386, 0.867, 0.7999], ["O", 0.7656, 0.5018, 0.3124], ["O", 0.6014, 0.0927, 0.7467], ["Y", 0.9116, 0.934, 0.6653], ["N", 0.4568, 0.9471, 0.5287], ["N", 0.4978, 0.2702, 0.3511], ["O", 0.0204, 0.4839, 0.6292], ["O", 0.6449, 0.2774, 0.5012], ["O", 0.6456, 0.6543, 0.6293], ["Hf", 0.9051, 0.4663, 0.3592], ["Y", 0.731, 0.0831, 0.3368], ["O", 0.3147, 0.8267, 0.339], ["Hf", 0.4013, 0.0099, 0.7548], ["N", 0.613, 0.614, 0.7441], ["N", 0.1955, 0.7612, 0.5947], ["Hf", 0.1982, 0.0662, 0.4477], ["N", 0.0556, 0.0612, 0.4999], ["Hf", 0.2972, 0.2324, 0.2773], ["Y", 0.8585, 0.606, 0.4655], ["N", 0.3878, 0.2235, 0.4517], ["Hf", 0.9408, 0.7002, 0.8425], ["O", 0.3553, 0.3161, 0.5561], ["O", 0.7206, 0.8959, 0.7222], ["Hf", 0.5753, 0.6316, 0.4597], ["N", 0.3834, 0.5263, 0.4286], ["O", 0.6006, 0.8098, 0.4275], ["Hf", 0.2107, 0.9805, 0.8577], ["Hf", 0.5719, 0.2652, 0.4256], ["O", 0.2216, 0.9589, 0.506], ["O", 0.949, 0.6561, 0.3801], ["Hf", 0.3974, 0.4731, 0.7317], ["Hf", 0.6893, 0.5524, 0.6855], ["N", 0.2722, 0.0529, 0.6011], ["Hf", 0.6884, 0.7856, 0.7899], ["N", 0.9227, 0.8149, 0.5896], ["O", 0.3793, 0.6465, 0.7273], ["O", 0.0799, 0.7045, 0.4685], ["O", 0.8103, 0.3904, 0.4236], ["Hf", 0.7386, 0.765, 0.565], ["O", 0.9366, 0.0959, 0.3148], ["Hf", 0.7973, 0.1138, 0.7422], ["Hf", 0.7443, 0.6495, 0.3498], ["Y", 0.8486, 0.2444, 0.4732], ["O", 0.317, 0.8476, 0.8029], ["N", 0.4128, 0.408, 0.804], ["O", 0.1005, 0.9814, 0.7003], ["Y", 0.1469, 0.272, 0.5332], ["O", 0.845, 0.13, 0.4058], ["Hf", 0.007, 0.9748, 0.3288], ["Hf", 0.3367, 0.9368, 0.633], ["O", 0.9412, 0.1251, 0.6967], ["Y", 0.9591, 0.6405, 0.6142], ["Hf", 0.0677, 0.8084, 0.7315], ["O", 0.5143, 0.9334, 0.6379], ["N", 0.2669, 0.3324, 0.3343], ["O", 0.5572, 0.5975, 0.5358], ["Y", 0.4226, 0.1577, 0.5377], ["O", 0.8548, 0.8413, 0.3798], ["Hf", 0.745, 0.3418, 0.569], ["O", 0.8754, 0.7929, 0.2893], ["N", 0.8386, 0.2303, 0.5639], ["Hf", 0.0925, 0.9754, 0.5618], ["N", 0.0736, 0.3275, 0.4615], ["O", 0.9026, 0.2775, 0.7841], ["O", 0.1891, 0.5194, 0.8151], ["Hf", 0.9938, 0.4506, 0.8179], ["Hf", 0.3434, 0.6925, 0.7962], ["O", 0.0616, 0.1109, 0.6074], ["Hf", 0.4377, 0.422, 0.3756], ["N", 0.6524, 0.5287, 0.4215], ["O", 0.4851, 0.3039, 0.2459], ["Hf", 0.624, 0.2422, 0.6788], ["O", 0.2029, 0.391, 0.6089], ["Y", 0.4416, 0.7143, 0.3619], ["N", 0.4544, 0.4113, 0.6664], ["O", 0.0735, 0.8017, 0.8925], ["O", 0.6577, 0.3901, 0.7324], ["Hf", 0.6372, 0.0332, 0.5723], ["O", 0.0683, 0.0786, 0.3966], ["O", 0.8522, 0.5379, 0.5426], ["Hf", 0.1632, 0.7351, 0.3955], ["Hf", 0.4317, 0.4836, 0.5987], ["O", 0.8111, 0.4749, 0.8492], ["O", 0.8118, 0.9976, 0.8065], ["N", 0.896, 0.703, 0.6916], ["Hf", 0.2085, 0.5811, 0.5998], ["N", 0.2218, 0.5829, 0.5257], ["O", 0.3701, 0.0279, 0.899], ["O", 0.7396, 0.4355, 0.6371], ["O", 0.401, 0.6389, 0.618], ["O", 0.5245, 0.754, 0.8233], ["O", 0.2118, 0.9356, 0.3995], ["N", 0.1043, 0.5257, 0.3794], ["O", 0.7601, 0.6895, 0.8342], ["O", 0.1576, 0.1185, 0.8628], ["O", 0.7128, 0.0164, 0.4969], ["O", 0.2569, 0.8554, 0.7044], ["O", 0.7173, 0.9097, 0.5998], ["Hf", 0.3625, 0.022, 0.3458], ["N", 0.2125, 0.0409, 0.3063], ["Hf", 0.2121, 0.5271, 0.4516], ["O", 0.7979, 0.2932, 0.3163], ["Hf", 0.5268, 0.9325, 0.4572], ["O", 0.4173, 0.1146, 0.689], ["Hf", 0.2505, 0.7857, 0.5143], ["Hf", 0.6191, 0.311, 0.2928], ["O", 0.1705, 0.2235, 0.2271], ["N", 0.5435, 0.0753, 0.4053], ["N", 0.329, 0.1046, 0.7952], ["O", 0.5365, 0.0886, 0.2911], ["Y", 0.6229, 0.4654, 0.8034], ["Y", 0.0715, 0.2704, 0.3738], ["H", 0.5129, 0.0365, 0.2602], ["H", 0.8877, 0.767, 0.256], ["H", 0.1096, 0.1809, 0.1994], ["H", 0.6371, 0.8209, 0.2958], ["H", 0.8061, 0.4356, 0.8823], ["H", 0.0529, 0.4341, 0.9144], ["H", 0.8546, 0.042, 0.8377], ["H", 0.379, 0.9706, 0.9236]]}, "structure_after_r2scan": {"lattice_angstrom": [[11.424, 0.0, 0.0], [-5.712, 9.894, 0.0], [0.0, 0.0, 26.385]], "sites_fractional": [["W", 0.1552, 0.6601, 0.0682], ["Se", 0.8209, 0.3271, 0.0052], ["Se", 0.822, 0.3271, 0.1319], ["W", 0.322, 0.994, 0.0679], ["Se", 0.9882, 0.6596, 0.005], ["Se", 0.9893, 0.6613, 0.1316], ["W", 0.1562, 0.1608, 0.0677], ["Se", 0.8227, 0.8272, 0.0045], ["Se", 0.8228, 0.8277, 0.1311], ["W", 0.3228, 0.4935, 0.0678], ["Se", 0.9889, 0.1608, 0.0044], ["Se", 0.9884, 0.16, 0.1305], ["W", 0.4885, 0.8268, 0.0681], ["Se", 0.1556, 0.4936, 0.0049], ["Se", 0.1559, 0.4932, 0.1312], ["W", 0.4894, 0.3277, 0.0683], ["Se", 0.1561, 0.994, 0.0043], ["Se", 0.1559, 0.995, 0.1314], ["W", 0.6558, 0.6607, 0.068], ["Se", 0.3232, 0.3272, 0.0043], ["Se", 0.323, 0.3273, 0.1311], ["W", 0.8218, 0.9937, 0.0676], ["Se", 0.4892, 0.6607, 0.0046], ["Se", 0.4888, 0.66, 0.1314], ["W", 0.6551, 0.1604, 0.0685], ["Se", 0.3216, 0.8267, 0.0049], ["Se", 0.3219, 0.8273, 0.1314], ["W", 0.8219, 0.4939, 0.0686], ["Se", 0.4896, 0.1614, 0.0052], ["Se", 0.4881, 0.1602, 0.1317], ["W", 0.9897, 0.8277, 0.0679], ["Se", 0.6561, 0.4939, 0.0049], ["Se", 0.6552, 0.4943, 0.1318], ["W", 0.9883, 0.3271, 0.068], ["Se", 0.6546, 0.994, 0.0048], ["Se", 0.6554, 0.9932, 0.1315], ["O", 0.7889, 0.2224, 0.6779], ["Y", 0.5548, 0.7823, 0.6657], ["N", 0.3329, 0.7654, 0.4385], ["N", 0.5579, 0.6041, 0.3336], ["O", 0.0148, 0.6285, 0.7858], ["N", 0.586, 0.1817, 0.5989], ["Hf", 0.2549, 0.2246, 0.8008], ["O", 0.2252, 0.2849, 0.7317], ["O", 0.7829, 0.7617, 0.4869], ["Y", 0.8651, 0.9645, 0.4447], ["O", 0.9789, 0.4108, 0.8903], ["O", 0.6062, 0.8764, 0.3084], ["Y", 0.9742, 0.267, 0.6335], ["Y", 0.2578, 0.1835, 0.6605], ["O", 0.0458, 0.8713, 0.7985], ["O", 0.767, 0.5024, 0.3099], ["O", 0.6037, 0.0919, 0.7445], ["Y", 0.9127, 0.9331, 0.6645], ["N", 0.4588, 0.9502, 0.5275], ["N", 0.5014, 0.2704, 0.3492], ["O", 0.0144, 0.4797, 0.6237], ["O", 0.6537, 0.2831, 0.4997], ["O", 0.6469, 0.6552, 0.6281], ["Hf", 0.9089, 0.4692, 0.3566], ["Y", 0.7354, 0.086, 0.3354], ["O", 0.3214, 0.8314, 0.3376], ["Hf", 0.4045, 0.0119, 0.7512], ["N", 0.6118, 0.614, 0.7436], ["N", 0.195, 0.7612, 0.5928], ["Hf", 0.2022, 0.0679, 0.4466], ["N", 0.0586, 0.0642, 0.4987], ["Hf", 0.2992, 0.2308, 0.2743], ["Y", 0.8608, 0.6067, 0.4636], ["N", 0.3921, 0.2235, 0.4514], ["Hf", 0.9454, 0.7064, 0.8405], ["O", 0.3562, 0.3158, 0.5563], ["O", 0.7217, 0.8956, 0.7213], ["Hf", 0.5759, 0.6301, 0.4585], ["N", 0.3865, 0.5293, 0.4245], ["O", 0.6022, 0.8099, 0.4258], ["Hf", 0.2257, 0.9757, 0.8554], ["Hf", 0.5782, 0.2727, 0.4245], ["O", 0.2244, 0.9623, 0.505], ["O", 0.9513, 0.6578, 0.3774], ["Hf", 0.3968, 0.4744, 0.7322], ["Hf", 0.6898, 0.5527, 0.6847], ["N", 0.2749, 0.0534, 0.6], ["Hf", 0.6857, 0.7862, 0.7892], ["N", 0.9239, 0.8176, 0.5884], ["O", 0.3794, 0.6508, 0.7273], ["O", 0.0825, 0.7103, 0.4658], ["O", 0.8162, 0.3942, 0.4215], ["Hf", 0.7387, 0.7643, 0.5635], ["O", 0.9445, 0.0978, 0.3119], ["Hf", 0.7994, 0.1145, 0.7404], ["Hf", 0.7492, 0.6519, 0.3471], ["Y", 0.8497, 0.2443, 0.4706], ["O", 0.3139, 0.854, 0.8035], ["N", 0.4158, 0.4071, 0.8038], ["O", 0.1029, 0.9825, 0.6994], ["Y", 0.1481, 0.2741, 0.5309], ["O", 0.8513, 0.1306, 0.4036], ["Hf", 0.0121, 0.9752, 0.3281], ["Hf", 0.339, 0.9355, 0.6301], ["O", 0.9429, 0.1247, 0.6957], ["Y", 0.9593, 0.6432, 0.613], ["Hf", 0.0709, 0.8099, 0.7301], ["O", 0.5187, 0.9362, 0.6368], ["N", 0.2697, 0.3303, 0.3308], ["O", 0.5547, 0.5979, 0.5345], ["Y", 0.4277, 0.1621, 0.5368], ["O", 0.8585, 0.8415, 0.3784], ["Hf", 0.7549, 0.3451, 0.5683], ["O", 0.8801, 0.7948, 0.2872], ["N", 0.8434, 0.2288, 0.5613], ["Hf", 0.0946, 0.9784, 0.561], ["N", 0.0779, 0.3297, 0.459], ["O", 0.9058, 0.2818, 0.7811], ["O", 0.1891, 0.5223, 0.8146], ["Hf", 0.9924, 0.4508, 0.817], ["Hf", 0.3399, 0.6967, 0.7952], ["O", 0.0638, 0.1116, 0.6067], ["Hf", 0.442, 0.4261, 0.3713], ["N", 0.651, 0.525, 0.4193], ["O", 0.4868, 0.3009, 0.243], ["Hf", 0.6281, 0.2443, 0.6772], ["O", 0.2034, 0.3926, 0.6067], ["Y", 0.4475, 0.7192, 0.36], ["N", 0.4532, 0.4142, 0.6665], ["O", 0.08, 0.7992, 0.8905], ["O", 0.6591, 0.3914, 0.7316], ["Hf", 0.6408, 0.0345, 0.5707], ["O", 0.0708, 0.0791, 0.3953], ["O", 0.8516, 0.5419, 0.5414], ["Hf", 0.1669, 0.7384, 0.3928], ["Hf", 0.4298, 0.4845, 0.598], ["O", 0.8195, 0.4815, 0.8491], ["O", 0.8071, 0.9993, 0.8065], ["N", 0.8971, 0.705, 0.691], ["Hf", 0.2066, 0.581, 0.5967], ["N", 0.2236, 0.5859, 0.5229], ["O", 0.3792, 0.0262, 0.9009], ["O", 0.7399, 0.437, 0.636], ["O", 0.399, 0.6401, 0.6171], ["O", 0.52, 0.7546, 0.8219], ["O", 0.2172, 0.9397, 0.3978], ["N", 0.1075, 0.5284, 0.3767], ["O", 0.7625, 0.6944, 0.8328], ["O", 0.1748, 0.1144, 0.8641], ["O", 0.7149, 0.0161, 0.495], ["O", 0.2589, 0.8549, 0.7022], ["O", 0.7191, 0.9094, 0.5983], ["Hf", 0.3688, 0.027, 0.345], ["N", 0.2175, 0.0423, 0.305], ["Hf", 0.2154, 0.5286, 0.4488], ["O", 0.8025, 0.2952, 0.3142], ["Hf", 0.5304, 0.9353, 0.4558], ["O", 0.421, 0.1173, 0.6866], ["Hf", 0.2521, 0.7881, 0.5117], ["Hf", 0.6222, 0.3111, 0.2903], ["O", 0.1602, 0.2099, 0.2253], ["N", 0.5544, 0.0812, 0.4042], ["N", 0.3356, 0.1067, 0.7923], ["O", 0.5426, 0.09, 0.2903], ["Y", 0.6263, 0.4691, 0.8028], ["Y", 0.0754, 0.2717, 0.3716], ["H", 0.52, 0.0316, 0.2612], ["H", 0.8903, 0.767, 0.2539], ["H", 0.0711, 0.1914, 0.2346], ["H", 0.6463, 0.8269, 0.2938], ["H", 0.8116, 0.4419, 0.8823], ["H", 0.048, 0.4093, 0.9107], ["H", 0.8449, 0.0423, 0.8385], ["H", 0.4335, 0.9866, 0.9091]]}, "definitions": "The barrier for holes is the channel's valence edge less the insulator's, and that for electrons is the insulator's conduction edge less the channel's. By our own rule, the glass's valence edge passes over one filled level for every 20 anions, which in oxides usually puts it 0.2 to 0.7 eV under the highest, and with nitrogen can put it further. Its conduction edge passes over up to as many empty levels that are spread over fewer than ten atoms.", "run_times": ["r²SCAN and HSE06 on the channel in our DFT code, 2 runs (3 to 12 atoms): 24 to 45 s each on 16 vCPUs (AMD EPYC, Intel Xeon).", "melt, quench and vibrations of the glass with PET-MAD, 6 runs (104 atoms): 1,529 to 2,790 s each on 4 vCPUs (AMD EPYC).", "r²SCAN relaxation of the glass in our DFT code, 6 runs (104 atoms): 143 to 904 s each on 16 vCPUs (AMD EPYC, Intel Xeon).", "levels of the glass in our DFT code, once with HSE06 and twice with dielectric-dependent PBE0, 6 runs (104 atoms): 432 to 828 s each on 16 vCPUs (AMD EPYC, Intel Xeon).", "melt and quench of the film with PET-MAD, 16 runs (134 atoms): 1,832 to 3,941 s each on 4 vCPUs (AMD EPYC).", "relaxation of the sheet on the film with PET-MAD and D3, 16 runs (170 atoms): 437 to 946 s each on 4 vCPUs (AMD EPYC).", "r²SCAN+rVV10 relaxation of the stack in our DFT code, 16 runs (170 atoms): 100 to 447 s each on 16 vCPUs (AMD EPYC, Intel Xeon)."]}